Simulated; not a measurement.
{"formula": "C16H13Cl5CoN4", "space_group": "P-1", "property": "Bader charges", "method": {"name": "r²SCAN+rVV10, with Bader's analysis of the density", "program": "our DFT code", "known_error": "In our tests on over 100 crystals, our DFT code's and VASP's mean charges of an element differed by 0.01 e in the median, and by about 0.3 e at most, in perchlorates, where our DFT code's match a calculation with all the electrons."}, "notes": ["Sites are numbered by element in the order of the structure's list, and are given only where an element's atoms differ by 0.05 e or more.", "A Bader charge is not an oxidation state: in a salt it's usually smaller, and in an alloy it also counts how the atoms share the space.", "Our own script averages the atoms' charges, and gives any maximum of the density on a bond between two like atoms of a non-metal or metalloid to those atoms.", "The remaining notes are on the crystal's structure and ground state.", "Without a U, the gap in r²SCAN+rVV10 of a compound with moments on an open d shell can be several times too narrow.", "r²SCAN+rVV10 can choose the wrong magnetic order, or give one to a crystal that really has none."], "caution": "The crystal's structure or ground state is in some doubt; see the notes after the results.", "structure": {"cell": {"a": 6.162, "b": 10.179, "c": 15.399, "alpha": 75.53, "beta": 78.79, "gamma": 73.88}, "sites": [["Co", "2i", 0.1196, 0.3806, 0.2927], ["C", "2i", 0.2649, 0.2597, 0.8789], ["C", "2i", 0.2636, 0.6787, 0.4395], ["C", "2i", 0.2753, 0.1765, 0.9635], ["C", "2i", 0.2867, 0.7635, 0.3561], ["C", "2i", 0.2838, 0.7784, 0.8767], ["C", "2i", 0.2862, 0.9646, 0.6917], ["C", "2i", 0.299, 0.6935, 0.9607], ["C", "2i", 0.3046, 0.0506, 0.6081], ["C", "2i", 0.4231, 0.1915, 0.0172], ["C", "2i", 0.4141, 0.8785, 0.8464], ["C", "2i", 0.4137, 0.9727, 0.7565], ["C", "2i", 0.4316, 0.8558, 0.3392], ["C", "2i", 0.4447, 0.7084, 0.0158], ["C", "2i", 0.4499, 0.1424, 0.5906], ["C", "2i", 0.4631, 0.6287, 0.1033], ["C", "2i", 0.4816, 0.2328, 0.5071], ["N", "2i", 0.3803, 0.6832, 0.5048], ["N", "2i", 0.3954, 0.3537, 0.8485], ["N", "2i", 0.445, 0.1105, 0.1012], ["N", "2i", 0.4542, 0.9401, 0.2573], ["H", "2i", 0.1539, 0.2553, 0.8338], ["H", "2i", 0.155, 0.6061, 0.4586], ["H", "2i", 0.1706, 0.1014, 0.9879], ["H", "2i", 0.1714, 0.769, 0.8341], ["H", "2i", 0.1763, 0.8933, 0.7065], ["H", "2i", 0.1943, 0.7629, 0.3031], ["H", "2i", 0.1977, 0.6166, 0.9858], ["H", "2i", 0.2097, 0.0496, 0.5559], ["H", "2i", 0.3434, 0.0381, 0.1266], ["H", "2i", 0.3541, 0.6215, 0.5679], ["H", "2i", 0.3823, 0.418, 0.7856], ["H", "2i", 0.3667, 0.5504, 0.1339], ["H", "2i", 0.3991, 0.2373, 0.45], ["Cl", "2i", 0.0833, 0.4089, 0.1451], ["Cl", "2i", 0.0879, 0.1733, 0.3814], ["Cl", "2i", 0.0923, 0.925, 0.1315], ["Cl", "2i", 0.1315, 0.4434, 0.6499], ["Cl", "2i", 0.4796, 0.3955, 0.2952]], "relaxed_in": "r²SCAN+rVV10", "starting_structure": "a measured one from the Crystallography Open Database"}, "values": {"mean_charges_e": {"Co": 1.16, "C": 0.29, "N": -1.33, "H": 0.24, "Cl": -0.71}, "charges_of_unlike_sites_e": {"C1": 0.46, "C2": 0.43, "C3": 0.04, "C4": 0.04, "C5": 0.06, "C6": 0.02, "C7": 0.01, "C8": -0.01, "C9": 0.5, "C10": 0.55, "C11": 0.67, "C12": 0.59, "C13": 0.07, "C14": 0.03, "C15": 0.57, "C16": 0.54, "N1": -1.35, "N2": -1.35, "N3": -1.35, "N4": -1.27, "H1": 0.18, "H2": 0.15, "H3": 0.19, "H4": 0.15, "H5": 0.13, "H6": 0.15, "H7": 0.13, "H8": 0.12, "H9": 0.54, "H10": 0.51, "H11": 0.52, "H12": 0.19, "H13": 0.18, "Cl1": -0.71, "Cl2": -0.7, "Cl3": -0.75, "Cl4": -0.71, "Cl5": -0.7}, "mean_basin_volumes_Å3": {"Co": 12.6, "C": 9.7, "N": 13.2, "H": 4.8, "Cl": 32.3}}, "ground_state": {"method": "r²SCAN+rVV10", "program": "our DFT code", "energy_above_hull_meV_per_atom": 212, "magnetic_order": "ferromagnetic", "kind_of_order_is_decided_in_this_method": false}, "notes_on_the_results": {"notes": ["The remaining notes are on the crystal's structure and ground state.", "The magnetic order is undecided, since the lowest states are too close to rank with confidence."]}, "run_times": {"this_property": ["Our DFT code, r²SCAN+rVV10 single point with Bader charges (78 atoms, 64 k-points, spin-polarised): 5.4 min on 16 vCPUs (Intel Xeon)."]}}